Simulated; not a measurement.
{"formula": "SrAu2O4", "space_group": "I4_1/a", "property": "band gap", "method": {"name": "HSE06, without phonons or spin–orbit coupling, but for the values that name the coupling", "program": "dft", "known_error": "In our one test on a compound with trivalent Cu, Ag or Au, the mixed-valent AgO, HSE06's gap was a few tenths of an eV narrower than the measured one, though it often overstates other metals' gaps between d levels."}, "notes": ["If this gap lies between the filled and the empty d levels of Au, excitations within that shell can absorb light far below it.", "HSE06's band edges were sought on its k-mesh, at points where the ground state's bands lie at or near their edges, and where its own levels pointed to a narrower gap. So a place that symmetry doesn't fix is usually taken from those bands, and is only rough.", "The change that spin–orbit coupling makes to the gap is from HSE06 made self-consistent with it.", "Coordinates of k are in the reciprocal axes of the conventional cell."], "values": {"band_gap_eV": 3.26, "gap_type": "indirect, but nearly direct", "valence_top_at": "zone-boundary point k = (0.5, 0, 0.5)", "conduction_bottom_at": "near k = (0, 0, 0.41)", "least_direct_gap_eV": 3.27, "least_direct_gap_at": "Γ", "band_gap_with_spin_orbit_eV": 3.14, "gap_type_with_spin_orbit": "direct, or nearly so", "least_direct_gap_with_spin_orbit_eV": 3.14}, "structure": {"origin_choice": 2, "cell": {"a": 6.212, "c": 10.189}, "sites": [["Sr", "4a", 0, 0.25, 0.125], ["Au", "8d", 0, 0, 0.5], ["O", "16f", 0.151, 0.4692, 0.3269]], "relaxed_in": "r²SCAN", "starting_structure": "a measured one from the Crystallography Open Database"}, "ground_state": {"method": "r²SCAN", "program": "dft", "energy_above_hull_meV_per_atom": 0, "band_gap_eV": 1.95, "band_gap_with_spin_orbit_eV": 1.84, "magnetic_order": "none"}, "notes_on_the_results": {"notes": ["In hindsight, the test on AgO probably shows no error of HSE06's."]}, "run_times": {"this_property": ["HSE06 single point with band energies, 2 runs (14 atoms): 30 s (16 k-points, bands at 3 k-points) and 52 s (4×4×4 k-mesh, bands at 2 k-points) on 16 vCPUs.", "HSE06+SOC single point with band energies (14 atoms, 16 k-points, bands at 3 k-points): 2.9 min on 16 vCPUs (AMD EPYC).", "Together these used 68 vCPU-minutes."]}}